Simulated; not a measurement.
{"property": "capture of carriers at a defect's level", "host": "β-Si₃N₄", "formula": "Si3N4", "space_group": "P6_3/m", "defect": "Os on a site of Si", "symbol": "Os_Si", "level": "(-4/-5)", "method": "Every value is calculated by DFT, and not measured, in our plane-wave PAW DFT code. Each is under its method's name: the screened hybrid HSE06; DD-r²SCAN, which is r²SCAN with a share of 1/ε∞ = 0.248 of unscreened exact exchange; the middle-range hybrid HISS; or plain r²SCAN, whose gap is too narrow. The cell has 168 sites, on r²SCAN's lattice, with one mean-value k-point and smooth cutoffs centred on 480 eV (HSE06 and HISS) and 540 eV (DD-r²SCAN and r²SCAN). Each charge's start came from a search of many sites, shapes and spins in r²SCAN and HSE06. HSE06 relaxed those starts. To find two states that a downhill path joins, one charge's structure is then given the other charge and relaxed. Each method relaxed both states at those spins, and followed each along the line through the minima, with closed shells kept unpolarised. Lower electronic states were searched for at both minima's structures, and not at the other points. The points take a looser SCF tolerance than the default, which moved a test's energy by under 0.2 meV. Where the carrier leaves its orbital on the defect, the difference of the two curves is extended as a straight line. Levels have Kumagai and Oba's correction (Phys. Rev. B 89, 195205), and count from that method's own band edges. The ions beyond the cell are added, as a second vibration that a point charge displaces, to the relaxation energies, Huang–Rhys factors, light, barriers and cross-sections. Cross-sections follow Alkauskas, Yan and Van de Walle (Phys. Rev. B 90, 075202), on each method's anharmonic curves. All take HSE06's electron–phonon coupling with the bands within 26 meV of the edge, uncorrected for the cell's charge, and a point charge's Sommerfeld factor at HSE06's harmonic mean mass. That analysis is by our own code. There is no spin–orbit coupling, dispersion term, vibrational entropy or narrowing of the gap by vibrations.", "lab_check": {"result": "This kind missed most of the marks that were set before it was compared with measurements. Only its levels passed. The figures are HSE06's, mostly for Si, Ge and GaN, and no gate oxide or silicon nitride was checked.", "levels": "Passed in HSE06 and DD-r²SCAN, and missed in the other two. 55 of 57 were found, and missed by 0.13 eV on average (10% of the gap), and by up to 0.67. DD-r²SCAN's missed by 0.13, HISS's by 0.18 and r²SCAN's by 0.28. Differences within a host missed by 0.14 eV, which is 90% of their mean size, though those over 0.2 eV had the right sign in 93% of pairs. The only three in oxides (Ga₂O₃ and ZnO) were all about 0.4 eV too shallow (34 to 71% of their depth). HSE06's gaps of GaN and AlN are 8% too narrow, and the other hybrids' 5 to 16% too wide. Oxides' gaps may be further off.", "relaxation_energies": "Missed. 20 were too large by 0.17 eV on average (53% of the measured mean), as an offset and not a factor, and the other hybrids' were larger still. In GaN about 0.07 eV of that comes from how the measured ones are defined. Changes within a host were good to 28%, and those over 0.1 eV had the right sign in 96% of pairs. Ten phonon energies were 37% too low, largely as they leave out the ions beyond the cell.", "light": "Missed. All 16 energies were too low, by 0.45 eV on average (17%; DD-r²SCAN's missed by 12% and HISS's by 11%) and by up to 1.3 in ZnO, though changes over 0.2 eV within a host all had the right sign. Ten widths in GaN were within 11% on average, but their order was unreliable.", "cross_sections": "Missed badly. 30 of 44 got a value. The 16 that release under three times their relaxation energy were off by a median factor of 10, and by up to 10⁵. The other 14 were off by a median factor of about 6,000, and by up to 10¹⁰ or more, nearly all too low, as were all 7 at attractive centres.", "barriers": "Missed. The cross-sections' own had a value for only 11, which missed by 0.02 eV on average, or as much as their size. Of the 16 classical barriers on the curves, 8 were under 0.1 eV, and the rest were 0.12 to 2.3 eV. So a high barrier or a small cross-section here doesn't show that the real capture is slow."}, "known_error": "A random sample, of 69 levels of 25 defects, was repeated in HSE06 in a cell about twice as large, at one k-point. In gaps over 2 eV the levels moved by 0.3% of the gap on average, the relaxation energies by 1.5% of their mean and the barriers by 5% of theirs. In narrower gaps those were 1.3%, 7% and 27%, the last mostly in a few cases. Cross-sections typically moved under twofold, but at worst by over 10⁵ (in Ge). By the later, fuller set of those repeats, about one in nine distances between the minima, and one in seven Huang–Rhys factors, moved by 10% or more. Searching 26 crossings in all coordinates changed their barriers by about 20% of their mean, and lowered 5 by over 0.1 eV. In a small cell, VASP's HSE06 repeated 172 sums of the two relaxation energies to 0.3% of their mean in the wider gaps, and to 0.5% in the narrower. In one more it ended in another electronic state, and was 55% higher. A barrier that rests on an extended curve is rough. Searching 47 defects again, with three times the random moves, found a state that was over 0.1 eV lower at 5 of their 154 stable charges (3%), all in oxides.", "definitions": "Q is the mass-weighted distance along the straight line from the higher charge's minimum (x = 0) to the lower's (x = 1). A charge's relaxation energy is its energy at the other's structure above its own minimum. Its phonon energy is from the cell's curvature along Q about that minimum, and its Huang–Rhys factor counts the phonons in its relaxation. A barrier on the curves is the least classical energy at which the two states meet, with the carrier at its band's edge. Tunnelling or a crossing off the line can make a real activation energy far lower, and a repulsive centre's field adds to it. Marcus's is (released − λ)²/4λ, for the mean relaxation energy λ, where the two are within twofold. A capture is inverted if it releases more than the final charge's relaxation energy. Light's energies are vertical ones, between the level and that band's edge. They're given where they lie in the gap and both charges keep the carrier on the defect, and don't show that it glows. A width is at half height, for a Gaussian. It takes one vibration along the line for all those in the cell, and so is narrower than they would give wherever soft and stiff ones both take part. A cross-section is for direct capture by many phonons alone, into one final structure, and is the coefficient over √(3kT/m), with the density-of-states mass. It leaves out capture through excited or hydrogen-like states, other vibrations, Auger capture and light, so a real one can be far larger. The carrier is taken to be in its band, though many oxides trap holes by themselves. A host's atom between the sites, with an empty site beside it, has sometimes just swung aside by about 1 Å, with its bonds whole. A small v is a vacancy.", "notes_with_values_in_HSE06_unless_they_name_another_method": ["Some of these results are doubtful; see the notes after them."], "band_gap_eV": {"HSE06": 5.77, "DD-r²SCAN": 6.95, "HISS": 6.62, "r²SCAN": 4.99}, "level_above_valence_band_eV": {"HSE06": 4.12, "DD-r²SCAN": 4.79, "HISS": 4.8, "r²SCAN": 3.52}, "distance_between_the_minima_u½Å": {"HSE06": 1.54, "DD-r²SCAN": 1.62, "HISS": 1.6, "r²SCAN": 1.5}, "longest_move_of_an_atom_Å": {"HSE06": 0.09, "DD-r²SCAN": 0.1, "HISS": 0.1, "r²SCAN": 0.09}, "part_of_each_relaxation_energy_from_ions_beyond_the_cell_eV": 0.21, "states": [{"charge": -4, "net_spin_μB": 2, "structure_in_HSE06": "One Si lies between the sites, with 4 N at 1.72 to 1.77 Å. One N lies between the sites, with 2 Si at 1.72 to 1.75 Å and 1 Os at 2.04 Å. One Os lies 0.72 Å from a 4-fold site of Si, with 4 N at 2.04 to 2.15 Å and 2 Si at 2.41 Å. A 3-fold site of N is empty, 3.81 Å from the Si, 2.17 Å from the N and 1.09 Å from the Os. A 4-fold site of Si is empty, 1.23 Å from the Si, 2.94 Å from the N and 4.47 Å from the Os. The two empty sites are 5.00 Å apart. Of the host's other atoms, these have drawn apart: Si–N from 1.73 to 2.48 Å.", "relaxation_energy_eV": {"HSE06": 0.69, "DD-r²SCAN": 0.74, "HISS": 0.75, "r²SCAN": 0.65}, "phonon_energy_meV": {"HSE06": 42, "DD-r²SCAN": 42, "HISS": 42, "r²SCAN": 41}, "Huang_Rhys_factor": {"HSE06": 13.0, "DD-r²SCAN": 14.0, "HISS": 14.0, "r²SCAN": 12.0}}, {"charge": -5, "net_spin_μB": 1, "structure_in_HSE06": "One Si lies between the sites, with 4 N at 1.71 to 1.78 Å. One N lies between the sites, with 2 Si at 1.71 to 1.73 Å and 1 Os at 2.03 Å. One Os lies about midway between a 4-fold site of Si and a 3-fold site of N, both empty, with 4 N at 2.03 to 2.23 Å and 2 Si at 2.30 to 2.31 Å. A 4-fold site of Si is empty, 1.22 Å from the Si, 2.93 Å from the N and 4.50 Å from the Os. Of the host's other atoms, these have drawn apart: Si–N from 1.73 to 2.55 Å.", "relaxation_energy_eV": {"HSE06": 0.74, "DD-r²SCAN": 0.78, "HISS": 0.78, "r²SCAN": 0.71}, "phonon_energy_meV": {"HSE06": 44, "DD-r²SCAN": 44, "HISS": 44, "r²SCAN": 44}, "Huang_Rhys_factor": {"HSE06": 14.0, "DD-r²SCAN": 15.0, "HISS": 15.0, "r²SCAN": 13.0}}], "electron_capture": {"reaction": "Os_Si(-4) + e⁻ → Os_Si(-5)", "centre": "repulsive", "energy_released_eV": {"HSE06": 1.65, "DD-r²SCAN": 2.16, "HISS": 1.82, "r²SCAN": 1.47}, "barrier_rests_on_an_extended_curve_in": "DD-r²SCAN and HISS", "Marcus's_barrier_eV": {"HSE06": 0.31, "DD-r²SCAN": 0.65, "HISS": 0.36, "r²SCAN": 0.23}, "emitted_light_eV": {"HSE06": 0.91, "DD-r²SCAN": 1.38, "HISS": 1.04, "r²SCAN": 0.76}, "its_width_at_0_K_eV": {"HSE06": 0.52, "DD-r²SCAN": 0.53, "HISS": 0.53, "r²SCAN": 0.52}, "absorbed_light_that_frees_the_carrier_eV": {"HSE06": 2.33, "DD-r²SCAN": 2.89, "HISS": 2.57, "r²SCAN": 2.12}, "doubts_on_the_cross_section": "A point charge overstates the repulsion of so heavy or weakly screened a carrier.", "direct_multiphonon_cross_section_at_300_K_cm²": {"HSE06": "under 1e-24", "DD-r²SCAN": "under 1e-24", "HISS": "under 1e-24", "r²SCAN": "under 1e-24"}, "in_HSE06": {"coupling_eV_per_u½Å": 0.0006, "coupling_taken_at": "Os_Si(-5)", "Sommerfeld_factor_at_300_K": 1.8e-09}}, "hole_capture": {"reaction": "Os_Si(-5) + h⁺ → Os_Si(-4)", "centre": "attractive", "energy_released_eV": {"HSE06": 4.12, "DD-r²SCAN": 4.79, "HISS": 4.8, "r²SCAN": 3.52}, "barrier_rests_on_an_extended_curve_in": "HSE06, DD-r²SCAN, HISS and r²SCAN", "barrier_on_the_curves_eV": {"HSE06": "over 2.5", "DD-r²SCAN": "over 2.5", "HISS": "over 2.5", "r²SCAN": "over 2.5"}, "Marcus's_barrier_eV": {"HSE06": "over 2.5", "DD-r²SCAN": "over 2.5", "HISS": "over 2.5", "r²SCAN": "over 2.5"}, "emitted_light_eV": {"HSE06": 3.43, "DD-r²SCAN": 4.06, "HISS": 4.06, "r²SCAN": 2.87}, "its_width_at_0_K_eV": {"HSE06": 0.5, "DD-r²SCAN": 0.51, "HISS": 0.51, "r²SCAN": 0.49}, "absorbed_light_that_frees_the_carrier_eV": {"HSE06": 4.86, "DD-r²SCAN": 5.58, "HISS": 5.59, "r²SCAN": 4.23}, "doubts_on_the_cross_section": "In HSE06 the capture releases over three times its relaxation energy, where one vibration gives far too little, and other routes usually take over. An attractive centre often captures much faster through its hydrogen-like states.", "direct_multiphonon_cross_section_at_300_K_cm²": {"HSE06": "under 1e-24", "DD-r²SCAN": "under 1e-24", "HISS": "under 1e-24", "r²SCAN": "under 1e-24"}, "in_HSE06": {"coupling_eV_per_u½Å": 0.034, "coupling_taken_at": "Os_Si(-4)", "Sommerfeld_factor_at_300_K": 100.0}}, "agreement_between_methods": {"the_level_lies": {"in the gap's upper half": "HSE06, DD-r²SCAN, HISS and r²SCAN"}, "the_lower_barrier_on_the_curves_is": {"the electron's": "HSE06, DD-r²SCAN, HISS and r²SCAN"}, "the_electron's_capture_is": {"inverted": "HSE06, DD-r²SCAN, HISS and r²SCAN"}, "the_hole's_capture_is": {"inverted": "HSE06, DD-r²SCAN, HISS and r²SCAN"}, "range_of_λ_among_the_hybrids_as_percent_of_its_mean": 7}, "atoms_in_HSE06": {"orbital_that_takes_the_carrier": "By Löwdin's projections at x = 0.5 and one k-point, which can make like atoms differ, it has 66% on Os1 (mostly d), 6% on N6 (mostly p) and 6% on N7 (mostly p), and 2% on the half of the atoms that is furthest from the defect.", "bonds_and_near_distances_that_change_most_Å_from_-4_to_-5": ["Si2–Os1 2.410 → 2.305", "Si3–Os1 2.408 → 2.304", "N7–Os1 2.127 → 2.227", "N6–Os1 2.127 → 2.226", "N8–Os1 2.150 → 2.188", "Si2–N9 1.776 → 1.804"], "columns": "atom | place at x = 0, in Å from the defect's middle | move to x = 1, in Å | moments at x = 0 and 1, in μB | Bader charges likewise", "nearest_atoms": ["Si1 | -0.62 1.38 0.00 | 0.02 0.01 0.00 | 0.02 0.02 | 3.17 3.17", "N1 | -0.48 -0.33 0.00 | 0.01 0.02 0.00 | 0.11 0.12 | -2.02 -2.04", "Os1 | 1.25 -1.42 0.00 | -0.06 -0.06 0.00 | 1.36 0.71 | 0.66 0.12", "Si2 | -0.12 -2.70 1.51 | 0.04 0.01 -0.01 | 0.03 0.01 | 2.40 2.42", "Si3 | -0.12 -2.70 -1.51 | 0.04 0.01 0.01 | 0.03 0.01 | 2.41 2.43", "N2 | 1.02 1.89 0.00 | 0.01 0.03 0.00 | 0.01 0.00 | -2.40 -2.40", "Si4 | -1.99 -1.23 0.00 | 0.05 0.01 0.00 | 0.01 0.01 | 3.15 3.16", "N3 | -1.46 1.93 1.46 | 0.00 0.00 0.00 | 0.01 0.01 | -2.39 -2.40", "N4 | -1.46 1.93 -1.46 | 0.00 0.01 0.00 | 0.01 0.01 | -2.39 -2.40", "N5 | -0.49 4.42 0.00 | 0.00 0.01 0.00 | 0.00 0.00 | -2.31 -2.32", "N6 | 1.95 -0.23 1.61 | 0.07 0.04 -0.01 | 0.08 0.01 | -2.17 -2.23", "N7 | 1.95 -0.23 -1.62 | 0.07 0.03 0.01 | 0.08 0.01 | -2.17 -2.23", "N8 | 3.22 -2.28 -0.01 | 0.00 -0.01 0.00 | 0.06 0.04 | -2.17 -2.20", "N9 | -1.78 -2.07 1.52 | 0.01 0.00 0.00 | 0.00 0.00 | -2.39 -2.39"]}, "curves_in_HSE06": {"columns": "x | Q in u½Å | the cell's energy in eV above its own minimum, of Os_Si(-4) | of Os_Si(-5). Brackets mark a point that the curve leaves out, as one charge's electrons are changing their state there or before it, and a dash one that wasn't obtained.", "points": ["-2.33 | -3.60 | 2.587 | –", "-1.69 | -2.62 | 1.392 | (3.410)", "-1.10 | -1.70 | 0.597 | 2.228", "-0.53 | -0.82 | 0.141 | 1.219", "0.00 | 0.00 | 0.000 | 0.530", "0.25 | 0.39 | 0.031 | 0.301", "0.50 | 0.77 | 0.122 | 0.135", "0.75 | 1.16 | 0.273 | 0.034", "1.00 | 1.54 | 0.481 | 0.000", "1.51 | 2.33 | 1.072 | 0.144", "2.03 | 3.14 | 1.930 | 0.606", "2.56 | 3.95 | (3.076) | 1.407", "3.10 | 4.80 | – | 2.607"]}, "host_crystal": {"primitive_cell_Å": ["0.0000 0.0000 -2.9061", "3.8027 -6.5865 0.0000", "-7.6055 0.0000 0.0000"], "supercell_matrix": [[0, 2, 1], [0, 1, -1], [-4, -1, 0]], "nearest_image_Å": 13.2, "means_over_directions_in_r²SCAN": {"optical_permittivity": 4.02, "static_permittivity": 7.75, "mean_longitudinal_optical_phonon_meV": 130}, "masses_of_one_band_and_valley_in_HSE06": {"electron": {"density_of_states": 0.71, "harmonic_mean": 0.47}, "hole": {"density_of_states": 1.0, "harmonic_mean": 0.96}}}, "notes_on_the_results": {"notes_with_values_in_HSE06_unless_they_name_another_method": ["This Os_Si(-4) lies 0.33 eV above the lowest that was found at that charge, and so is metastable. The level between the two charges' lowest states is at 4.45 eV from the valence band's edge.", "Os_Si(-4) is never the lowest charge (a negative U), by at least 0.18 eV: -3 and -5 are equal at 4.62 eV from the valence band's edge.", "In HSE06, DD-r²SCAN, HISS and r²SCAN the charge correction of Os_Si(-4) is large or fits poorly, so the level is less sure.", "In HSE06, DD-r²SCAN, HISS and r²SCAN the charge correction of Os_Si(-5) is large or fits poorly, so the level is less sure."]}, "run_times": ["HSE06 relaxation and search for lower electronic states in our DFT code, 4 runs (168 atoms): 27 to 41 s each on one H200.", "HSE06 in our DFT code: both charges' relaxations, the points of both curves, and the searches for lower electronic states (168 atoms): 250 s on one H200.", "HSE06 relaxation of the perfect supercell, and band edges in the primitive cell, in our DFT code (168 atoms): 27 s on one H200.", "HSE06 electron–phonon couplings with the band edges in our DFT code (168 atoms): 121 s on one H200.", "DD-r²SCAN in our DFT code: both charges' relaxations, the points of both curves, and the searches for lower electronic states (168 atoms): 273 s on one H200.", "DD-r²SCAN relaxation of the perfect supercell, and band edges in the primitive cell, in our DFT code (168 atoms): 16 s on one H200.", "HISS in our DFT code: both charges' relaxations, the points of both curves, and the searches for lower electronic states (168 atoms): 331 s on one H200.", "HISS relaxation of the perfect supercell, and band edges in the primitive cell, in our DFT code (168 atoms): 37 s on one H200.", "r²SCAN in our DFT code: both charges' relaxations, the points of both curves, and the searches for lower electronic states (168 atoms): 878 s on 32 vCPUs (AMD EPYC).", "r²SCAN relaxation of the perfect supercell, and band edges in the primitive cell, in our DFT code (168 atoms): 9 s on 32 vCPUs (AMD EPYC)."]}